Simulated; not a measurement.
{"formula": "CdAl4O7", "space_group": "C2/c", "property": "surface energy and band edges", "of": {"face": "(1 0 0)", "termination": "half a plane of CdO, with AlO2 at 1.43 Å beneath it as cut"}, "method": {"name": "r²SCAN on a slab, with HSE06 for the band edges that are marked so", "program": "dft", "known_error": "In our tests on ten faces, ionisation energies were on average 0.4 eV off in HSE06 and 0.8 in r²SCAN, and up to 1.1 and 1.7 too low (MgO), and seven faces' affinities 0.3 and 0.4 eV off on average, and up to 0.9 and 1.2; the surface energy is untested."}, "notes": ["The band edges are the crystal's own, and leave out the face's states in the gap.", "The cut leaves half of one plane on each side, and a face that ends in a whole plane can have very different values.", "The cut breaks 8.3 Cd–O (2.25 to 2.29 Å) and 4.2 Al–O (1.76 Å) bonds per nm², for the two new faces together.", "The slab is bare and stoichiometric. A learned potential (PET-OMat) chose its cut and starting positions, from which r²SCAN relaxed it, with its middle held. A reconstruction may have been missed.", "The remaining notes are on the crystal's structure and ground state.", "The gap in r²SCAN is typically 20 to 30% too narrow, by our tests."], "caution": "Some of these results are doubtful; see the notes after them.", "structure": {"cell": {"a": 12.629, "b": 8.854, "c": 5.417, "beta": 105.39}, "sites": [["Cd", "4e", 0, 0.2101, 0.25], ["Al", "8f", 0.1226, 0.4383, 0.7388], ["Al", "8f", 0.1578, 0.0835, 0.8159], ["O", "4e", 0, 0.4712, 0.25], ["O", "8f", 0.1144, 0.0652, 0.0963], ["O", "8f", 0.1162, 0.2504, 0.648], ["O", "8f", 0.1962, 0.4461, 0.0715]], "relaxed_in": "r²SCAN", "starting_structure": "a calculated one from the Materials Project", "slab": {"atoms": 72, "thickness_A": 18.3, "surface_cell": {"a": 5.42, "b": 8.85, "gamma": 90.0}}}, "values": {"surface_energy_J_per_m2": 1.24, "ionisation_energy_eV": 6.89, "electron_affinity_eV": 3.08, "ionisation_energy_hse06_eV": 7.64, "electron_affinity_hse06_eV": 2.73, "gap_at_face_eV": 3.48, "filled_surface_states_above_valence_top_eV": 0.11, "empty_surface_states_below_conduction_bottom_eV": 0.22, "tensile_surface_stress_averaged_over_directions_N_per_m": -1.6, "outer_atoms_move_out_from_slab_middle_A": {"Cd": -0.77, "O": -0.45}}, "ground_state": {"method": "r²SCAN", "program": "dft", "energy_above_hull_meV_per_atom": 20, "magnetic_order": "none"}, "notes_on_the_results": {"notes": ["Relaxing forms new Al–O bonds of 1.85 Å in place of severed ones.", "The surface energy isn't converged with thickness: a thinner slab gives 1.35 J/m².", "The surface stress isn't converged with thickness: a thinner slab gives -1.2 N/m."]}, "run_times": {"this_property": ["The learned potential PET-OMat, first guess at the structure, which DFT may not use (24 atoms): 10 s on 4 vCPUs (AMD EPYC).", "The learned potential PET-OMat, screening and relaxations of candidate slabs, 3 runs (at most 128 atoms): from 1.7 min (1 face) to 8.3 min (15 faces) on 16 vCPUs, summing to 12 min.", "r²SCAN relaxation in a fixed cell, 7 runs (cell with vacuum): from 19 s (72 atoms, 6 k-points, 6 steps) to 87 s (120 atoms, 6 k-points, 7 steps) on 16 vCPUs, summing to 5.4 min.", "r²SCAN single point, 11 runs (cell with vacuum): from 8 s (48 atoms, 6 k-points) to 86 s (120 atoms, 6 k-points) on 16 vCPUs, summing to 5.4 min.", "r²SCAN single point, 3 runs (24 atoms): from 13 s (48 k-points) to 19 s (42 k-points) on 4 vCPUs (Intel Xeon), summing to 48 s.", "r²SCAN single point (48 atoms, 12 k-points, cell with vacuum): 16 s on 16 vCPUs (AMD EPYC).", "r²SCAN single point with band energies, 4 runs (cell with vacuum): from 59 s to 91 s (both of those: 120 atoms, 6 k-points, bands at 17 k-points) on 16 vCPUs, summing to 4.9 min.", "r²SCAN single point with band energies, 2 runs (24 atoms, bands at 1 k-point): 15 s (30 k-points) and 16 s (36 k-points) on 4 vCPUs (Intel Xeon).", "HSE06 single point with band energies (24 atoms, 30 k-points, bands at 2 k-points): 26 s on 16 vCPUs (AMD EPYC).", "HSE06 single point, 4 runs (cell with vacuum): from 46 s (48 atoms, 6 k-points) to 80 s (72 atoms, 4 k-points) on 16 vCPUs, summing to 4.2 min.", "r²SCAN relaxation in a fixed cell (48 atoms, 6 k-points, cell with vacuum, 7 steps): 37 s on 4 vCPUs (Intel Xeon 6975P-C).", "Together these used 8.8 vCPU-hours.", "These runs were for 4 cuts of its faces together."]}}